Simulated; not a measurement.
{"formula": "Y3Pd5", "space_group": "Cmcm", "property": "electron–phonon coupling and superconductivity", "method": {"name": "Harmonic phonons and their coupling to the electrons by linear response in r²SCAN, without spin–orbit coupling, and then the isotropic Eliashberg equations, with an assumed μ* of 0.13, the conventional value (arXiv:cond-mat/9604124), which we take at the phonons' root mean square energy", "program": "dft", "known_error": "In our tests on 39 superconductors it gave 0.3 to 5.5 times the measured transition temperature, and typically 1.3 times, on 20 its λ was typically 1.5 times the value inferred from experiment, and a few metals that hardly superconduct, or don't, got transitions of up to 12 K."}, "notes": ["The mesh of phonons stands for a supercell 12 Å wide. The electrons' smearing of 0.4 eV, with which the phonons were calculated, can hide a weak charge-density wave. For the sums over the Fermi surface, the phonons and their coupling were interpolated onto a much denser mesh.", "With an eighth of the points on the mesh for the Fermi surface, λ comes out within 1%. The full mesh's density of states is within 3% of the converged one. The phonons' own mesh wasn't refined. At q = (0, 0, 0.5), q = (0.5, 0.5, 0) and q = (1, 0, 0.5) in the reciprocal axes of the cell that is given, where a distortion would double the primitive cell, the phonons are merely interpolated, so an instability there could be missed.", "A transition temperature of zero means that none was found down to 0.1 K."], "caution": "Some of these results are doubtful; see the notes after them.", "structure": {"cell": {"a": 9.173, "b": 7.137, "c": 9.598}, "sites": [["Y", "4c", 0, 0.1212, 0.25], ["Y", "8e", 0.2975, 0, 0], ["Pd", "4c", 0, 0.5199, 0.25], ["Pd", "8f", 0, 0.1865, 0.548], ["Pd", "8g", 0.2221, 0.7806, 0.25]], "relaxed_in": "r²SCAN", "starting_structure": "a calculated one from the Open Quantum Materials Database"}, "values": {"electron_phonon_coupling_lambda": 0.21, "lambda_by_the_element_that_moves": {"Y": 0.07, "Pd": 0.14}, "three_lowest_branches_share_of_lambda_percent": 23, "most_strongly_coupled_share_of_the_zone_that_gives_half_of_lambda_percent": 46, "superconducting_temperature_K": 0.0, "superconducting_temperature_at_other_mu_star_K": {"0.10": 0, "0.16": 0}, "superconducting_temperature_anisotropic_K": 0.0, "sommerfeld_coefficient_with_phonon_enhancement_mJ_per_K2_per_mol_of_formula_units": 7.5, "states_of_both_spins_at_fermi_level_per_eV_per_atom": 0.33, "plasma_energy_eV": 3.4, "root_mean_square_fermi_speed_1e6_m_per_s": 0.52, "coupling_weighted_logarithmic_mean_phonon_energy_meV": 9.6, "coupling_weighted_root_mean_square_phonon_energy_meV": 12, "lambda_times_mean_square_phonon_energy_meV2": 32, "phonon_energy_below_which_half_of_lambda_lies_meV": 9.9, "highest_phonon_energy_meV": 23}, "ground_state": {"method": "r²SCAN", "program": "dft", "energy_above_hull_meV_per_atom": 0, "magnetic_order": "none"}, "notes_on_the_results": {"notes": ["The density of states is averaged over much less than 0.1 eV, and a mean over that range differs from it."]}, "run_times": {"this_property": ["r²SCAN single point (16 atoms, 32 k-points): 17 s on 4 vCPUs (Intel Xeon).", "r²SCAN single point (16 atoms, 294 k-points): 37 s on 16 vCPUs (Intel Xeon).", "r²SCAN relaxation (16 atoms, 144 k-points, 2 steps): 10 s on 16 vCPUs (AMD EPYC).", "r²SCAN DFPT electron–phonon coupling with its ground state, Boltzmann resistivity and Eliashberg equations (16 atoms, 108 k-points, 4-point q-mesh, 2,048-point fine k- and q-mesh): 1.9 h on 60 vCPUs (Intel Xeon).", "Together these used 116 vCPU-hours."]}}